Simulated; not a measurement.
{"property": "how strain changes a hop's barrier", "host": "hcp Ru", "formula": "Ru", "defect": "Mg on a site of Ru paired with a vacancy of Ru", "symbol": "Mg_Ru–v_Ru", "method": "Plane-wave PAW DFT, in a supercell of 96 sites with 4×4×4 k-points, Methfessel–Paxton smearing of 0.2 eV and the defect's own symmetry, at 0 K and without vibrations, dispersion or spin–orbit coupling. The starts are the lowest form and the highest saddle of the lowest path for long-range travel that a search with elastic bands had found in r²SCAN, without strain and with an older build. That path keeps the vacancy within 3.8 Å of the guest. PBEsol relaxed the atoms to 0.005 eV/Å without strain, and to 0.01 at each strain of the series. The saddle, to twice those forces, came from a minimum-mode search on 2×2×2 k-points that tested its curvature and order once but not its ends, and was mostly followed by relaxations across that mode and our own Newton steps along it. r²SCAN and RPBE each moved the atoms again, without strain. Each method has its own lattice and elastic constants, and its cutoff's middle is 390 eV in PBEsol, 450 eV in r²SCAN and 390 eV in RPBE. Each relaxed cell was searched for lower electronic states of that symmetry. A strained one starts from the unstrained structure and magnetic order, so another form may come lower under strain. Dipoles come from the stress less the perfect supercell's, averaged over the defect's own symmetry.", "known_error": "This kind missed its check against measurements. The main methods missed five measured migration volumes, all small and four of them in metals, by 93% of their mean size on average, and one in its sign. PBEsol came within 15% on average of ten activation volumes of diffusion in Cu, Ag, Au and Al, but those are mostly the vacancy's formation. Five interstitials' anisotropies at rest in bcc metals came within 4% on average, though four were measured only as one range. No compound or saddle's anisotropy was checked. The k-mesh suits the barrier and the migration volume, in which its error mostly cancels, but is coarse for each state's own relaxation volume and dipole. ", "definitions": "Strain and stress are positive in tension. The conventional cell's a lies along x and its b in the plane of x and y, and tensors are listed as xx, yy, zz, yz, xz and xy. The elastic dipole is minus the formation energy's slope in the strain, with the atoms' chemical potentials fixed. The relaxation volume is that energy's slope in the pressure, where 1 Å³ is 6.24 meV/GPa. It's the crystal's change of volume at a fixed number of sites. An atom's listed neighbours are only its nearest, and may leave out bonds that are over about a tenth longer. So these volumes and the series leave out the new site that a vacancy's atom may take elsewhere, which its formation volume and enthalpy would include. The barrier is the saddle's energy over the lowest form's, which needn't lie beside it, and leaves out the defect's formation. The migration dipole is the saddle's less the mean over the lowest form's orientations, and a positive migration volume means that pressure raises the barrier. Under biaxial strain the crystal is a film on the named plane with a free face, and under uniaxial stress a bar along the named direction with free sides, both by linear elasticity. Slopes are for the printed orientation under each equivalent plane or direction. The series takes at each sign the one that lowers the energy most, as if the defect could turn, and does so for the form and the saddle separately, so it gives the easiest copy of this hop, which needn't be enough for long-range travel. The barrier's slopes hold only while a strain splits the lowest form's orientations by less than kT.", "notes": ["In this host the slopes under biaxial strain or uniaxial stress may depend on the k-mesh. In three of eight repeats on a finer k-mesh in non-cubic metals, a single defect's slope under biaxial strain or uniaxial stress moved by 12 to 17%, while its volume held.", "Another form lay within 0.15 eV of the lowest, and could fall below it under strain."], "host_crystal": {"space_group": "P6_3/mmc", "a_b_c_Å": {"PBEsol": [2.691, 2.691, 4.247], "r²SCAN": [2.704, 2.704, 4.262], "RPBE": [2.734, 2.734, 4.312]}, "volume_per_atom_Å3": {"PBEsol": 13.32, "r²SCAN": 13.49, "RPBE": 13.96}, "bulk_modulus_GPa": {"PBEsol": 347, "r²SCAN": 338, "RPBE": 296}, "elastic_constants_in_PBEsol_GPa": {"C11": 630, "C12": 203, "C13": 189, "C33": 711, "C44": 209, "C66": 214}}, "lowest_form": {"structure_in_PBEsol": {"point_group_within_0.04_Å": "m", "in_words": "One Mg has 11 Ru at 2.63 to 2.79 Å, and lies 0.15 Å from a site of Ru, which in the perfect crystal has 12 neighbours at a mean 2.66 Å. A site of Ru, which in the perfect crystal has 12 neighbours at a mean 2.66 Å, is empty, with 1 Mg at 2.48 Å and 11 Ru at 2.60 to 2.72 Å from its middle.", "nearest_atoms_Å": ["Mg -0.64 0.37 -1.00", "Ru 0.64 -1.89 3.11", "Ru 1.95 0.39 3.11", "Ru -0.69 0.40 3.13", "Ru -0.72 1.99 1.07", "Ru -2.08 -0.37 1.07", "Ru 0.68 -1.95 -1.13", "Ru 2.02 0.39 -1.13", "Ru 1.98 1.95 1.00", "Ru -0.70 -2.69 1.00", "Ru 1.98 -2.69 1.01", "Ru 3.32 -0.37 1.01", "Ru 0.65 -0.37 -3.29", "Ru 0.65 2.76 -1.10", "Ru -2.06 -1.95 -1.10", "Ru -0.71 1.96 -3.27", "Ru -2.05 -0.37 -3.27", "Ru -2.07 2.76 -1.12", "Ru -3.43 0.41 -1.12"]}, "Bader_charges_and_volumes_in_PBEsol": "Mg +1.53 e and 5.2 Å³", "elastic_dipole_eV": {"PBEsol": [-3.6, -4.5, -0.3, 0.7, -1.3, -0.8], "r²SCAN": [-3.5, -4.3, -0.2, 0.7, -1.2, -0.7], "RPBE": [-2.2, -3.0, 0.9, 0.7, -1.3, -0.7]}, "relaxation_volume_Å3": {"PBEsol": -1.3, "r²SCAN": -1.3, "RPBE": -0.9}}, "saddle": {"structure_in_PBEsol": {"point_group_within_0.04_Å": "1", "in_words": "One Mg has 10 Ru at 2.50 to 2.76 Å, and lies on a site of Ru, which in the perfect crystal has 12 neighbours at a mean 2.66 Å. One Ru lies between the sites, with 3 Ru at 2.40 to 2.45 Å and 1 Mg at 2.50 Å. A site of Ru, which in the perfect crystal has 12 neighbours at a mean 2.66 Å, is empty, with 10 Ru at 2.58 to 2.80 Å and 1 Mg at 2.75 Å from its middle. A site of Ru, which in the perfect crystal has 12 neighbours at a mean 2.66 Å, is empty, with 10 Ru at 2.60 to 2.80 Å and 1 Mg at 2.82 Å from its middle.", "nearest_atoms_Å": ["Mg -1.62 0.30 -0.84", "Ru 0.56 -0.12 0.29", "Ru 2.65 -0.49 1.41", "Ru -0.19 -2.13 -0.85", "Ru 1.23 1.96 1.41", "Ru 1.18 0.29 3.42", "Ru -0.14 -2.00 3.45", "Ru 2.52 -0.46 -2.90", "Ru 1.19 1.81 -2.90", "Ru -2.88 -0.50 -2.97", "Ru -1.46 0.29 3.46", "Ru -0.12 -0.47 -2.93", "Ru -1.49 1.87 -2.96", "Ru -1.44 1.83 1.35", "Ru -4.27 0.30 -0.80", "Ru -2.83 -0.48 1.38", "Ru 1.19 -2.77 1.33", "Ru -2.87 2.66 -0.79", "Ru -0.12 2.61 -0.77", "Ru 2.52 -2.01 -0.78"]}, "Bader_charges_and_volumes_in_PBEsol": "Mg +1.52 e and 4.8 Å³; Ru -0.14 e and 17.6 Å³", "elastic_dipole_eV": {"PBEsol": [2.2, -2.6, 1.7, 3.0, 5.4, 4.1], "r²SCAN": [2.4, -2.3, 2.0, 2.7, 5.0, 4.0], "RPBE": [3.3, -1.3, 3.3, 2.6, 4.8, 3.6]}, "relaxation_volume_Å3": {"PBEsol": 0.2, "r²SCAN": 0.3, "RPBE": 0.9}}, "hop": {"largest_moves_between_its_ends": "Ru by (-1.4, -0.8, 2.2) Å", "barrier_eV": {"PBEsol": 2.39, "r²SCAN": 2.3, "RPBE": 2.16}, "migration_dipole_eV": {"PBEsol": [6.3, 1.4, 1.9, 3.0, 5.4, 4.1], "r²SCAN": [6.3, 1.5, 2.3, 2.7, 5.0, 4.0], "RPBE": [5.9, 1.4, 2.4, 2.6, 4.8, 3.6]}, "migration_volume_Å3": {"PBEsol": 1.5, "r²SCAN": 1.6, "RPBE": 1.8}, "slopes_of_the_barrier": {"meV_per_%_of_biaxial_strain": {"(0 0 1)": {"PBEsol": -67, "r²SCAN": -66, "RPBE": -61}}, "meV_per_%_of_strain_under_uniaxial_stress": {"[1 0 0], [1 1 0]": {"PBEsol": -55, "r²SCAN": -54, "RPBE": -49}, "[0 1 0]": {"PBEsol": 36, "r²SCAN": 34, "RPBE": 30}}}, "classical_rates_with_an_assumed_prefactor_of_1e13_per_s": {"at_400_°C": {"log10_of_hops_per_s": {"PBEsol": -4.9, "r²SCAN": -4.3, "RPBE": -3.2}, "factor_at_1_GPa_of_pressure": {"PBEsol": 0.85, "r²SCAN": 0.84, "RPBE": 0.83}, "range_of_the_methods_in_decades": 1.7}}}, "agreement_of_the_methods": "Each of the defect's volumes and slopes has 3 methods. Of the 6 that aren't close to zero, they agree on every sign, and their range is a median 16% of the largest size.", "series_in_PBEsol": {"hydrostatic_pressure": {"volume_change_%": [-1.5, 0.0, 1.5], "pressure_GPa": [5.41, 0.0, -5.01], "lowest_form": {"mean_distance_from_Mg_to_its_11_nearest_Ru_Å": [2.698, 2.717, 2.737], "mean_distance_from_an_empty_site_of_Ru_to_its_neighbours_Å": [2.629, 2.647, 2.666]}, "saddle": {"mean_distance_from_Mg_to_its_10_nearest_Ru_Å": [2.632, 2.652, 2.672], "mean_distance_from_an_empty_site_of_Ru_to_its_neighbours_less_any_that_has_left_its_site_Å": [2.675, 2.691, 2.708]}, "barrier_eV": [2.44, 2.392, 2.342]}, "biaxial_strain_on_(0 0 1)": {"strain_%": [-2.0, -1.0, 0.0, 1.0, 2.0], "stress_GPa": [-16.55, -7.79, 0.0, 6.87, 12.88], "volume_change_per_unit_strain": 1.47, "lowest_form": {"mean_distance_from_Mg_to_its_11_nearest_Ru_Å": [2.678, 2.697, 2.717, 2.737, 2.76], "mean_distance_from_an_empty_site_of_Ru_to_its_neighbours_Å": [2.614, 2.631, 2.647, 2.665, 2.682]}, "saddle": {"mean_distance_from_Mg_to_its_10_nearest_Ru_Å": [2.62, 2.635, 2.652, 2.669, 2.688], "mean_distance_from_an_empty_site_of_Ru_to_its_neighbours_less_any_that_has_left_its_site_Å": [2.659, 2.675, 2.691, 2.708, 2.725]}, "barrier_eV": [2.488, 2.451, 2.392, 2.321, 2.242]}, "uniaxial_stress_along_[1 0 0]_unless_another_is_named": {"strain_%": [-1.0, 0.0, 1.0], "stress_GPa": [-5.65, 0.0, 5.15], "volume_change_per_unit_strain": 0.54, "lowest_form": {"direction": ["[1 1 0]", null, "[1 0 0]"], "mean_distance_from_Mg_to_its_11_nearest_Ru_Å": [2.711, 2.717, 2.725], "mean_distance_from_an_empty_site_of_Ru_to_its_neighbours_Å": [2.641, 2.647, 2.653]}, "saddle": {"direction": ["[0 1 0]", null, "[1 0 0]"], "mean_distance_from_Mg_to_its_10_nearest_Ru_Å": [2.647, 2.652, 2.659], "mean_distance_from_an_empty_site_of_Ru_to_its_neighbours_less_any_that_has_left_its_site_Å": [2.684, 2.691, 2.697]}, "barrier_eV": [2.365, 2.392, 2.34]}}, "run_times": ["PBEsol relaxation and search for lower states of the perfect supercell, in the DFT code (96 atoms): 56 s on 32 vCPUs (AMD EPYC).", "PBEsol relaxation and search for lower states, in the DFT code (95 atoms): 296 s on 32 vCPUs (AMD EPYC).", "PBEsol relaxations and searches for lower states under strain of the perfect supercell, in the DFT code, 5 runs (96 atoms): 111 to 219 s each on 32 vCPUs (AMD EPYC).", "PBEsol relaxations and searches for lower states under strain, in the DFT code, 3 runs (95 atoms): 557 to 1,159 s each on 32 vCPUs (AMD EPYC).", "PBEsol saddle search, in the DFT code (95 atoms): 231 s on 32 vCPUs (AMD EPYC).", "PBEsol saddle search and search for lower states, in the DFT code (95 atoms): 359 s on 32 vCPUs (AMD EPYC).", "PBEsol saddle searches and searches for lower states under strain, in the DFT code, 3 runs (95 atoms): 689 to 1,502 s each on 32 vCPUs (AMD EPYC).", "r²SCAN relaxation and search for lower states of the perfect supercell, in the DFT code (96 atoms): 87 s on 32 vCPUs (AMD EPYC).", "r²SCAN relaxation and search for lower states, in the DFT code (95 atoms): 485 s on 32 vCPUs (AMD EPYC).", "r²SCAN saddle search and search for lower states, in the DFT code (95 atoms): 1,204 s on 32 vCPUs (AMD EPYC).", "RPBE relaxation and search for lower states of the perfect supercell, in the DFT code (96 atoms): 60 s on 32 vCPUs (AMD EPYC).", "RPBE relaxation and search for lower states, in the DFT code (95 atoms): 410 s on 32 vCPUs (AMD EPYC).", "RPBE saddle search and search for lower states, in the DFT code (95 atoms): 384 s on 32 vCPUs (AMD EPYC)."]}